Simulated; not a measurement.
{"formula": "U3Co4Ge7", "space_group": "I4/mmm", "property": "plasma frequency and Fermi velocity", "method": {"name": "r²SCAN", "program": "The DFT code and BoltzTraP2 26.3.1", "known_error": "In our tests on 28 metals, its plasma frequencies missed the measured ones by 13% in the median and were mostly too high, most of all in the magnets Fe and FeSn, at 1.7 and 2.6 times the measured."}, "notes": ["BoltzTraP2 interpolated the bands from 572 irreducible k-points. The sums over the Fermi surface are at 300 K, without spin–orbit coupling. The plasma frequency is Drude's, unscreened. All electrons are taken to have one mean free path λ, which isn't calculated. Correlations that make electrons heavier are left out.", "In reality an actinide's 5f bands are much changed by spin–orbit coupling and by correlation, which are left out, so these figures are only a rough guide wherever those bands reach the Fermi level.", "These are the figures of the magnetic order that is given, and can change much with that order.", "The remaining notes are on the crystal's structure and ground state.", "r²SCAN puts the magnetic metals Cr, Fe and Co too low in energy beside many of their compounds, so one that has been made can seem unstable, most of all where that element is among its competing phases.", "A partly filled 5f shell has several states in r²SCAN, and a calculation can end in one that is up to 0.1 eV per atom above the lowest, with another gap and another ranking of the magnetic orders. In our tests, r²SCAN's volumes for metals with moments on uranium ran from 4% too small to 7% too large.", "DFT can miss strong correlation in the 5f bands of uranium, so the real states at the Fermi level may be quite different.", "r²SCAN can give a metal moments that are too large, or that the real one lacks, and can choose the wrong order."], "caution": "The crystal's structure or ground state is in some doubt; see the notes after the results.", "values": {"plasma_frequency_eV": 2.73, "rms_fermi_velocity_1e5_m_per_s": 2.61, "resistivity_times_mean_free_path_1e-16_ohm_m2": 19.1, "lowest_plasma_frequency_eV": 1.55, "highest_plasma_frequency_eV": 3.16, "resistivity_times_mean_free_path_along_best_axis_1e-16_ohm_m2": 14.7, "resistivity_times_mean_free_path_along_worst_axis_1e-16_ohm_m2": 47.1, "spin_polarisation_of_current_percent": -26}, "structure": {"cell": {"a": 4.161, "c": 27.113}, "sites": [["U", "2a", 0, 0, 0], ["U", "4e", 0, 0, 0.3267], ["Co", "4d", 0, 0.5, 0.25], ["Co", "4e", 0, 0, 0.1171], ["Ge", "2b", 0, 0, 0.5], ["Ge", "4e", 0, 0, 0.2035], ["Ge", "8g", 0, 0.5, 0.0821]], "relaxed_in": "r²SCAN", "starting_structure": "a calculated one from the Materials Project"}, "ground_state": {"method": "r²SCAN", "program": "dft", "energy_above_hull_meV_per_atom": 21, "magnetic_order": "ferrimagnetic"}, "notes_on_the_results": {"notes": ["The plasma frequency is 3.16 eV in the ab plane and 1.55 along c, with a root mean square of 2.73.", "The resistivity times λ is 14.7 × 10⁻¹⁶ Ω m² in the ab plane and 47.1 along c, with a harmonic mean of 19.1.", "The mean plasma frequency is 1.66 eV for the majority spin and 2.17 eV for the minority spin, which add in squares. In these sums the two spins have 0.34 and 0.36 states per eV and atom, with root-mean-square velocities of 2.27 and 2.89 × 10⁵ m/s. With one relaxation time, the current's spin polarisation is 26%, in favour of the minority spin.", "The remaining notes are on the crystal's structure and ground state.", "The ground state's moments on uranium are the spins alone, without the orbital moments that spin–orbit coupling brings. The real moments on uranium, and their order, may be quite different, and in many such metals they vanish."]}, "run_times": {"this_property": ["r²SCAN single point with band energies, 8 runs (14 atoms, 400 k-points, spin-polarised): from 63 s (bands at 45 k-points) to 3.0 min (bands at 286 k-points) on 16 vCPUs, summing to 13 min.", "BoltzTraP2, band interpolation and Boltzmann transport, 4 runs (14 atoms, 19 bands): from 5 s (45 irreducible k-points) to 7 s (572 irreducible k-points) on 4 vCPUs (Intel Xeon), summing to 22 s.", "Together these used 3.6 vCPU-hours."]}}